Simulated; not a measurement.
{"formula": "V4Ni5", "space_group": "I4/mmm", "property": "plasma frequency and Fermi velocity", "method": {"name": "r²SCAN", "program": "The DFT code and BoltzTraP2 26.3.1", "known_error": "In our tests on 28 metals, its plasma frequencies missed the measured ones by 13% in the median and were mostly too high, most of all in the magnets Fe and FeSn, at 1.7 and 2.6 times the measured."}, "notes": ["BoltzTraP2 interpolated the bands from 790 irreducible k-points. The sums over the Fermi surface are at 300 K, without spin–orbit coupling. The plasma frequency is Drude's, unscreened. All electrons are taken to have one mean free path λ, which isn't calculated. Correlations that make electrons heavier are left out.", "These are the figures of the magnetic order that is given, and can change much with that order.", "The remaining notes are on the crystal's structure and ground state.", "r²SCAN can give a metal moments that are too large, or that the real one lacks, and can choose the wrong order."], "structure": {"cell": {"a": 7.854, "c": 3.386}, "sites": [["V", "8i", 0.3254, 0, 0], ["Ni", "2a", 0, 0, 0], ["Ni", "8h", 0.3365, 0.3365, 0]], "relaxed_in": "r²SCAN", "starting_structure": "a calculated one from the Alexandria database"}, "values": {"plasma_frequency_eV": 2.5, "rms_fermi_velocity_1e5_m_per_s": 1.67, "resistivity_times_mean_free_path_1e-16_ohm_m2": 14.4, "lowest_plasma_frequency_eV": 2.34, "highest_plasma_frequency_eV": 2.79, "resistivity_times_mean_free_path_along_best_axis_1e-16_ohm_m2": 12.0, "resistivity_times_mean_free_path_along_worst_axis_1e-16_ohm_m2": 16.1}, "ground_state": {"method": "r²SCAN", "program": "dft", "energy_above_hull_meV_per_atom": 85, "magnetic_order": "antiferromagnetic"}, "notes_on_the_results": {"notes": ["The plasma frequency is 2.34 eV in the ab plane and 2.79 along c, with a root mean square of 2.50. On their own k-mesh, these sums have 1.00 states per eV and atom at the Fermi level.", "The resistivity times λ is 16.1 × 10⁻¹⁶ Ω m² in the ab plane and 12.0 along c, with a harmonic mean of 14.4."]}, "run_times": {"this_property": ["r²SCAN single point with band energies, 6 runs (9 atoms, 900 k-points, spin-polarised): from 27 s (bands at 395 k-points) to 66 s (bands at 320 k-points) on 16 vCPUs, summing to 4.2 min.", "BoltzTraP2, band interpolation and Boltzmann transport, 3 runs (9 atoms, 16 bands): from 6 s (121 irreducible k-points) to 10 s (790 irreducible k-points) on 4 vCPUs (Intel Xeon), summing to 22 s.", "Together these used 69 vCPU-minutes."]}}